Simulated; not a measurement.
{"formula": "LuNbO4", "space_group": "C2/c", "property": "point defect", "of": {"defect": "Zr on Lu's site"}, "method": {"name": "HSE06 supercell at one k-point, with the atoms held where r²SCAN left them after a search in PBEsol, and corrected for its size", "program": "VASP 6.6.1, with our DFT code for the band gap and the permittivities, and pydefect 0.10.1 for the correction", "known_error": "Twenty donors' levels were 0.13 eV from measured ones on average, but the eight deeper than 0.1 eV were 0.3 off and the worst 1.2."}, "notes": ["Charges from +1 to −1 were calculated, in a supercell of 60 atoms whose images lie 9.7 Å apart. There, at one mean-value k-point, away from Γ, VASP relaxed eight defect structures with PBEsol, and then, with r²SCAN, the best at each charge that the defect held. A relaxation stops, often at its first step in the second functional, once it is predicted to gain under 4 meV more in the first or 8 meV in the second, and that gain is counted. One that runs out of steps may have up to 50 meV left. The size correction (after Kumagai and Oba) uses a static permittivity of 14 to 30 by axis.", "The remaining notes are on the crystal's structure and ground state.", "In a wide-gap oxide of Ti, V, Nb, Ta, Mo or W, the gap in r²SCAN is typically 0 to 15% below the measured edge of absorption, by our tests."], "caution": "Some of these results are doubtful; see the notes after them.", "values": {"stable_charges": null, "transition_levels": null}, "structure": {"cell": {"a": 7.014, "b": 10.833, "c": 5.054, "beta": 132.17}, "sites": [["Lu", "4e", 0, 0.1282, 0.25], ["Nb", "4e", 0, 0.6097, 0.25], ["O", "8f", 0.1651, 0.2881, 0.6631], ["O", "8f", 0.2499, 0.0324, 0.793]], "relaxed_in": "r²SCAN", "starting_structure": "a calculated one from the Materials Project"}, "ground_state": {"method": "r²SCAN", "program": "our DFT code", "energy_above_hull_meV_per_atom": 0, "magnetic_order": "none"}, "notes_on_the_results": {"notes": ["VASP then ran HSE06 on three of the defect's structures and on the perfect cell, with the atoms held. Those are the states that were stable in r²SCAN or might become so, and the hybrid hasn't tested any other charge. The valence-band top is the perfect cell's highest level, moved by r²SCAN's step from its k-point to the true top, and the gap of 5.2 eV is HSE06's by our DFT code.", "Its levels in HSE06 aren't settled, since not every run finished soundly.", "Counting from the valence-band top, the study from r²SCAN's energies, in the same gap, has (+1/0) at 4.24 eV. That study's energy at a charge of 0 isn't plain r²SCAN's, whose self-interaction tends to spread a carrier. The trapped electron's energy is taken from its orbital, as calculated in the same structure without that carrier.", "These further numbers aren't settled. By HSE06's own states, at +1 and 0, (+1/0) lies 0.91 eV below the conduction-band bottom."]}, "run_times": {"this_property": ["Our DFT code, r²SCAN single point (12 atoms, 75 k-points): 7 s on 4 vCPUs (AMD EPYC).", "Our DFT code, HSE06 single point with band energies (12 atoms, 45 k-points, bands at 6 k-points): 54 s on 16 vCPUs (AMD EPYC).", "Our DFT code, r²SCAN single point with band energies (12 atoms, 128 k-points, bands at 4 k-points): 8 s on 4 vCPUs (AMD EPYC).", "Our DFT code, r²SCAN DFPT Γ-point phonons, permittivity and Born charges with their ground state (12 atoms, 75 k-points, further k-points of its own for the field's response): 22 s on 16 vCPUs (AMD EPYC).", "pydefect, finite-size charge corrections, 17 runs: 2 to 3 s each on 4 vCPUs, summing to 37 s.", "Its runs, timed or not, include those on the perfect crystal, and the semilocal search for the defect's structures."]}}